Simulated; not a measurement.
{"formula": "Sc3Pt2Zn3", "space_group": "P-62m", "property": "Bader charges", "method": {"name": "r²SCAN, with Bader's analysis of the density", "program": "our DFT code", "known_error": "In our tests on over 100 crystals, our DFT code's and VASP's mean charges of an element differed by 0.01 e in the median, and by about 0.3 e at most, in perchlorates, where our DFT code's match a calculation with all the electrons."}, "notes": ["A Bader charge is not an oxidation state: in a salt it's usually smaller, and in an alloy it also counts how the atoms share the space.", "Our own script averages the atoms' charges, and gives any maximum of the density on a bond between two like atoms of a non-metal or metalloid to those atoms.", "Electrons between the atoms, as in an electride, count as an atom's unless the density has a maximum there.", "The values leave out spin–orbit coupling."], "structure": {"cell": {"a": 6.97, "c": 3.446}, "sites": [["Sc", "3f", 0.4113, 0, 0], ["Pt", "2d", "1/3", "2/3", 0.5], ["Zn", "3g", 0.7754, 0, 0.5]], "relaxed_in": "r²SCAN", "starting_structure": "a calculated one from the Alexandria database"}, "values": {"mean_charges_e": {"Sc": 1.61, "Pt": -1.87, "Zn": -0.36}, "mean_basin_volumes_Å3": {"Sc": 11.0, "Pt": 26.1, "Zn": 20.0}}, "ground_state": {"method": "r²SCAN", "program": "our DFT code", "energy_above_hull_meV_per_atom": 67, "magnetic_order": "none"}, "run_times": {"this_property": ["Our DFT code, r²SCAN single point with Bader charges (8 atoms, 686 k-points): 31 s on 4 vCPUs (AMD EPYC)."]}}